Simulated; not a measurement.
{"formula": "Y3BiO7", "space_group": "P-1", "property": "electronic permittivity and Born charges", "method": {"name": "HSE06 perturbation theory, with the ions held, on the structure from r²SCAN", "program": "dft", "known_error": "In our tests of HSE06 on 19 crystals without moments, the electronic permittivity was typically 2% from the measured one, and at worst 35% too low."}, "notes": ["Those differ slightly, which adds to the error of any difference between the runs, and can by itself fail a check.", "The indices and the reflectance, at normal incidence, hold well below the gap and above the vibrations, and the polarisability is by Clausius and Mossotti's relation. A single permittivity is a mean over directions, and the single index and the reflectance follow from the mean electronic permittivity. The principal indices are listed lowest first, and the birefringence is their spread.", "Tensors have x along a and y in the plane of a and b, and a Born tensor is that of the atom at its site's listed position, with a row for each direction of the field. An element's sites are numbered in the structure's order.", "The structure's stability wasn't tested in HSE06.", "The values leave out spin–orbit coupling.", "The remaining notes are on the crystal's structure and ground state.", "The gap in r²SCAN is typically 20 to 30% too narrow, by our tests."], "caution": "Some of these results are doubtful; see the notes after them.", "values": {"electronic_permittivity": 4.16, "refractive_index": 2.04, "principal_refractive_indices": [2.011, 2.029, 2.076], "birefringence": 0.065, "reflectance_below_the_gap": 0.117, "electronic_polarisability_Å3_per_formula_unit": 18.6, "electronic_permittivity_tensor": [[4.17, 0.09, -0.03], [0.09, 4.25, 0], [-0.03, 0, 4.05]], "born_charges_e": [{"site": "Y1", "mean": 3.81, "tensor": [[3.86, 0.36, -0.05], [0.29, 3.91, 0.05], [-0.03, 0.04, 3.66]]}, {"site": "Y2", "mean": 3.85, "tensor": [[3.73, 0.12, -0.12], [-0.22, 3.8, 0.1], [-0.03, 0.08, 4.01]]}, {"site": "Y3", "mean": 3.85, "tensor": [[3.9, -0.42, 0.14], [-0.17, 3.95, -0.09], [0.03, -0.11, 3.71]]}, {"site": "Bi1", "mean": 4.82, "tensor": [[4.79, 0.3, 0.13], [0.47, 4.4, 0.28], [0.74, -0.34, 5.28]]}, {"site": "Bi2", "mean": 4.77, "tensor": [[4.56, 0.13, -0.26], [-0.08, 4.96, 0], [-0.79, 0.54, 4.8]]}, {"site": "O1", "mean": -2.3, "tensor": [[-2.11, 0.1, -0.2], [-0.01, -2.55, 0.32], [-0.1, 0.45, -2.25]]}, {"site": "O2", "mean": -2.18, "tensor": [[-1.93, 0.26, 0.14], [0.15, -2.72, -0.14], [0.1, -0.17, -1.88]]}, {"site": "O3", "mean": -2.27, "tensor": [[-1.97, 0.09, -0.04], [0.15, -1.81, -0.37], [-0.06, -0.38, -3.04]]}, {"site": "O4", "mean": -2.19, "tensor": [[-2.64, -0.17, -0.16], [-0.2, -1.84, -0.03], [-0.29, -0.13, -2.08]]}, {"site": "O5", "mean": -2.28, "tensor": [[-2.72, -0.09, 0.24], [-0.07, -1.99, -0.11], [0.37, -0.02, -2.14]]}, {"site": "O6", "mean": -2.51, "tensor": [[-2.26, -0.25, 0.05], [-0.13, -2.73, 0.08], [0.09, 0.01, -2.54]]}, {"site": "O7", "mean": -2.57, "tensor": [[-2.54, -0.21, 0.06], [0.01, -2.69, 0.04], [-0.05, 0.12, -2.49]]}]}, "structure": {"cell": {"a": 6.497, "b": 6.488, "c": 7.643, "alpha": 73.1, "beta": 89.69, "gamma": 81.3}, "sites": [["Y", "2i", 0.2651, 0.4768, 0.3869], ["Y", "2i", 0.271, 0.4629, 0.8827], ["Y", "2i", 0.462, 0.9944, 0.2516], ["Bi", "1a", 0, 0, 0], ["Bi", "1b", 0, 0, 0.5], ["O", "2i", 0.0672, 0.6517, 0.6206], ["O", "2i", 0.0741, 0.6708, 0.0366], ["O", "2i", 0.1209, 0.9013, 0.2754], ["O", "2i", 0.2964, 0.0712, 0.5145], ["O", "2i", 0.2996, 0.0759, 0.9517], ["O", "2i", 0.4436, 0.3515, 0.1671], ["O", "2i", 0.4545, 0.3624, 0.6555]], "relaxed_in": "r²SCAN", "starting_structure": "a guess, made by putting other elements into another crystal's structure, and relaxing or resizing it with learned potentials"}, "ground_state": {"method": "r²SCAN", "program": "dft", "energy_above_hull_meV_per_atom": 0, "magnetic_order": "none"}, "notes_on_the_results": {"notes": ["The field's k-mesh was a little too coarse. So HSE06's response is corrected by two thirds of the change that r²SCAN shows from that mesh to a converged one, since HSE06's electronic permittivity changed by about that share in our tests. Uncorrected, the mean electronic permittivity is 4.12.", "The remaining notes are on the crystal's structure and ground state.", "Learned potentials relaxed some other structures of this formula and put them higher, and DFT didn't calculate them, so one may still be lower."]}, "run_times": {"this_property": ["HSE06 single point (22 atoms, 18 k-points): 24 s on 16 vCPUs (AMD EPYC).", "HSE06 DFPT permittivity and Born charges with their ground state (22 atoms, 18 k-points): 13 min on 16 vCPUs (AMD EPYC).", "r²SCAN DFPT permittivity and Born charges with their ground state (22 atoms, 18 k-points): 62 s on 16 vCPUs (AMD EPYC).", "r²SCAN DFPT permittivity and Born charges with their ground state (22 atoms, 60 k-points, further k-points of its own for the field's response): 56 s on 16 vCPUs (AMD EPYC).", "Together these used 4.1 vCPU-hours."]}}